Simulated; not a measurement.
{"formula": "CaPd2Sn", "space_group": "P6_3/mmc", "property": "relaxed structure and formation energy", "method": {"name": "r²SCAN", "program": "dft", "known_error": "On alloys and other crystals with few anions or none in our tests, it missed measured formation enthalpies by 0.05 eV per atom and volumes by 1.5% on average. Its competing phases and elements may have used any of our builds. Put on one zero, their energies agreed within 0.13 meV per atom in nine of ten, but about one magnetic run in fifty ended in another state."}, "notes": ["A learned potential took the relaxation's first steps, and DFT finished it. No distortion of lower symmetry was looked for, except any that an order of spins or orbitals brings, so the crystal may be unstable against one.", "The values with spin–orbit coupling rest on a further run, with no atom moved. All the others leave it out.", "The hull is built from a list of measured and predicted phases of these elements, in the same method. Most of those were relaxed by a learned potential and then loosely by DFT, which in a few left the potential's cell as it was.", "In our tests the cohesive energies of 22 transition metals missed by 0.4 eV per atom on average, and a compound carries its elements' errors in proportion.", "The states at the Fermi level are averaged over about 0.1 eV.", "The formation energy is relative to fcc Ca, fcc Pd (ferromagnetic in r²SCAN, unlike the real metal; the moments lower that metal by about 10 meV per Pd atom) and grey Sn.", "r²SCAN puts grey tin, the reference for Sn, about 0.1 eV per atom too far below white tin, the metal (against the real difference in Mehl et al., arXiv:2010.07168). So a metal's formation energy can be about 0.1 eV too high for each Sn atom, as our fit to measured intermetallics also finds, with a wide scatter. That changes its energy above the hull only where elemental Sn is a competing phase."], "values": {"formation_energy_eV_per_atom": -0.749, "energy_above_hull_meV_per_atom": 19, "cohesive_energy_eV_per_atom": 4.13, "band_gap_eV": 0.0, "states_at_fermi_level_per_eV_per_atom": 0.52, "unenhanced_sommerfeld_coefficient_mJ_per_K2_per_mol_of_atoms": 1.24, "density_g_per_cm3": 7.44, "volume_Å3_per_atom": 20.74, "magnetic_order": "none", "formation_energy_with_spin_orbit_eV_per_atom": -0.744, "band_gap_with_spin_orbit_eV": 0.0, "states_at_fermi_level_with_spin_orbit_per_eV_per_atom": 0.52, "dimensions_of_bonding": 3, "is_polar": false, "nearest_neighbours_Å": {"Pd–Sn": 2.72, "Ca–Pd": 2.96}, "neighbours": {"Ca": "8 Pd (2 at 2.96 and 6 at 3.10 Å) and 6 Sn at 3.50 Å", "Pd": "3 Sn at 2.72 Å, 4 Pd (3 at 2.96 and 1 at 3.26 Å) and 4 Ca (1 at 2.96 and 3 at 3.10 Å)", "Sn": "6 Pd at 2.72 Å and 6 Ca at 3.50 Å"}, "lowest_mixture_of_other_formulas": [{"formula": "Ca2Pd9Sn3", "space_group": "Cmcm", "share_of_atoms": 0.438, "formation_energy_eV_per_atom": -0.657, "structure_is_by_analogy": true}, {"formula": "CaPdSn", "space_group": "Pnma", "share_of_atoms": 0.375, "formation_energy_eV_per_atom": -0.843, "structure_is_from": "the Materials Project"}, {"formula": "Ca2Pd3Sn", "space_group": "R-3m", "share_of_atoms": 0.188, "formation_energy_eV_per_atom": -0.806, "structure_is_by_analogy": true}], "energy_above_that_mixture_meV_per_atom": 6}, "structure": {"cell": {"a": 4.569, "c": 9.181}, "sites": [["Ca", "2c", "1/3", "2/3", 0.25], ["Pd", "4f", "1/3", "2/3", 0.5727], ["Sn", "2a", 0, 0, 0]], "relaxed_in": "r²SCAN", "before_relaxation": {"source": "a calculated one from the Open Quantum Materials Database", "space_group": "P6_3/mmc", "cell": {"a": 4.604, "c": 9.144}, "sites": [["Ca", "2c", "1/3", "2/3", 0.25], ["Pd", "4f", "1/3", "2/3", 0.575], ["Sn", "2a", 0, 0, 0]]}}, "notes_on_the_results": {"notes": ["The crystal lies 19 meV per atom above another structure of this formula, one built by analogy with a form of EuPd₂Ge, in space group Pna2_1. That structure has a formation energy of −0.767 eV per atom and 21.0 Å³ per atom, and is listed with 16 atoms in its primitive cell. On its own mesh of k-points, that structure's gap is zero in r²SCAN.", "The relaxed crystal is itself among the listed phases, one from OQMD.", "No lower state came from starting with parallel spins."]}, "run_times": {"relaxation_and_ground_state": ["The learned potential PET-MAD, first guess at the structure, which DFT may not use (8 atoms): 12 s on 4 vCPUs (AMD EPYC).", "r²SCAN single point, 5 runs (8 atoms): from 9 s (256 k-points, light settings) to 14 s (726 k-points) on 4 vCPUs (AMD EPYC), summing to 59 s.", "r²SCAN relaxation (8 atoms, 256 k-points, 7 steps): 20 s on 4 vCPUs (AMD EPYC).", "r²SCAN relaxation (8 atoms, 726 k-points, 5 steps): 11 s on 16 vCPUs (AMD EPYC).", "r²SCAN single point with band energies (8 atoms, 405 k-points, bands at 128 k-points): 33 s on 4 vCPUs (AMD EPYC).", "r²SCAN single point with density of states (8 atoms, 196 k-points, 1,568-point k-mesh for the density of states): 18 s on 4 vCPUs (AMD EPYC).", "r²SCAN+SOC single point with density of states (8 atoms, 196 k-points, 1,568-point k-mesh for the density of states): 21 s on 16 vCPUs (AMD EPYC).", "Together these used 18 vCPU-minutes."]}}